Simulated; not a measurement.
{"formula": "NdNiO3", "space_group": "Pnma", "property": "band gap", "method": {"name": "HSE06, without phonons or spin–orbit coupling", "program": "our DFT code", "known_error": "In our tests HSE06 and r²SCAN disagreed on which magnets are half-metals, as on Co₂MnSi and Co₂FeSi, and we have no test of one spin's gap against measurement."}, "notes": ["HSE06 exaggerates a metal's splitting of the spins, and can make a half-metal of one that really has no such gap, or no moments.", "The calculation keeps the crystal's symmetry, so it could miss a gap that needs orbitals or charges to order, or atoms to pair.", "The remaining notes are on the crystal's structure and ground state.", "Nd is calculated as trivalent, with its 4f electrons held in the core, so their moment and levels are left out. Its PAW file is pslibrary's, regenerated with an added f projector that was set by agreement with VASP.", "r²SCAN+U can choose the wrong magnetic order, or give one to a crystal that really has none."], "caution": "The crystal's structure or ground state is in some doubt; see the notes after the results.", "values": {"band_gap_eV": 0.0, "gap_of_one_spin_eV": 3.91, "sizes_of_the_largest_moments_within_atomic_spheres_μB": {"Ni": 1.18}}, "measured": ["Measured on NdNiO3 (insulating perovskite, P21/c): band gap 0.2 eV (optical measurement).", "Measured: ordered moment 0.9 μB (perovskite, for Ni, approximate value, polarized neutron diffraction)."], "structure": {"cell": {"a": 5.407, "b": 7.635, "c": 5.4}, "sites": [["Nd", "4c", 0.0398, 0.25, 0.4915], ["Ni", "4a", 0, 0, 0], ["O", "4c", 0.4905, 0.25, 0.5727], ["O", "8d", 0.2167, 0.5395, 0.7178]], "relaxed_in": "r²SCAN+U (U = 2.4 eV on Ni)", "starting_structure": "a measured one from the Crystallography Open Database"}, "ground_state": {"method": "r²SCAN+U", "program": "our DFT code", "energy_above_hull_meV_per_atom": 0, "band_gap_eV": 0.0, "magnetic_order_without_4f_moments": "ferromagnetic"}, "notes_on_the_results": {"notes": ["The valence and conduction bands overlap, by at least 0.55 eV.", "It is a half-metal in HSE06: the minority spin has a gap of 3.91 eV, with the Fermi level about 1.7 eV above the gap's lower edge.", "In r²SCAN+U it is a half-metal too.", "The remaining notes are on the crystal's structure and ground state.", "The crystal comes out as a metal with its U, which suits insulators: a U favours moments, and an order of charges or orbitals that would open a gap can be missed."]}, "run_times": {"this_property": ["Our DFT code, HSE06 single point with band energies, 2 runs (20 atoms, 64 k-points, bands at 9 k-points, spin-polarised): 9.9 to 12 min each on 16 vCPUs (AMD EPYC).", "Our DFT code, PBEsol+U single point, 6 runs (20 atoms, 18 k-points, spin-polarised): 13 to 20 s each on 4 vCPUs (AMD EPYC), summing to 1.8 min.", "Our DFT code, PBEsol+U search for the lowest filling of the orbitals (20 atoms, 18 k-points, spin-polarised, light settings): 2.0 min on 4 vCPUs (AMD EPYC).", "Together these used 6.1 vCPU-hours."]}}